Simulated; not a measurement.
{"formula": "BaO", "space_group": "Fm-3m", "property": "the elastic constants, and the bulk, shear and Young's moduli", "method": {"name": "small strains, starting from the crystal as relaxed in RPBE", "program": "our DFT code", "run_in": "RPBE", "as_run": ["Our DFT code strained the relaxed crystal, in RPBE."], "in_general": "The cell is strained slightly along each independent direction, its atoms are relaxed, and the elastic constants are read from the stresses, in the ground state's own method and magnetic order. The moduli are Hill's means for a dense polycrystal at 0 K. They say how a perfect crystal gives at first, and nothing of when it yields or breaks. Our DFT code, VASP or ABINIT gives the forces and stresses, and our own scripts fit the constants to them. Outside our DFT code they also relax the atoms, and they correct VASP's stress for its cutoff."}, "notes": ["Our DFT code strained the relaxed crystal, in RPBE."], "values": {"bulk_modulus_in_GPa": 62, "shear_modulus_in_GPa": 32, "Young's_modulus_in_GPa": 83}, "structure": {"cell": {"a": 5.641}, "sites": [["Ba", "4a", 0, 0, 0], ["O", "4b", 0.5, 0.5, 0.5]], "relaxed_in": "RPBE", "starting_structure": "a measured one from the Crystallography Open Database"}, "notes_on_the_results": {"notes": ["Elastic constants in GPa (atoms relaxed under strains of about 1%): C₁₁ = 98.3, C₁₂ = 43.1, C₄₄ = 36.1.", "A polycrystal, by Hill's mean: bulk modulus 61.5 GPa, shear modulus 32.4 GPa, Young's modulus 82.7 GPa, Poisson's ratio 0.28."]}, "run_times": {"this_calculation": ["Our DFT code, RPBE relaxation in a fixed cell for the elastic constants, 2 runs (2 atoms, 432 k-points, 1 step): 1 s each on 4 vCPUs (Intel Xeon)."]}}